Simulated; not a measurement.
{"material": "amorphous Ta₅₉Hf₂₉Al₁₂ oxide", "family": "amorphous high-κ oxides", "design": {"base": "Ta", "second": "Al", "second_percent": 12, "third": "Hf", "third_percent": 29, "fourth": null, "fourth_percent": 0, "nitrogen": 0}, "nominal_atomic_percent": {"Al": 3.71, "Hf": 8.96, "O": 69.09, "Ta": 18.24}, "method": "One cell of this glass, which learned potentials quenched from the melt and DFT then relaxed. One cell's values scatter about the glass's. Springs kept the hot anions from pairing. So fast a quench leaves more disorder than a real glass has, and the composition may really crystallise or unmix. VASP then calculated the cells in r²SCAN+rVV10 at one k-point, without spin. A cell counts as relaxed if no force is over 0.15 eV/Å. A learned potential proposes how the ions follow a strain or a field, and directions in which it slides are pinned. That can leave one cell's modulus a fifth too high. The moduli are Voigt's averages, an upper bound. Neighbours are counted within 1.32 times the cation's usual distance to its three nearest anions, and their means are over the cations. The mean bond length averages each kind of bond's median. The formation energy is from the elements' crystals and molecules, whose runs had their own cutoff and k-meshes, with no correction. The electrons' responses are plain r²SCAN's. The spectrum is of independent electrons on a finer mesh, with the empty bands raised by HSE06's shift. Tauc's line is fitted where α is 30,000 to 200,000 per cm, and no gap is given where it ends well below the cells' lowest transitions. The index is at 633 nm, from ε∞ in a finite field, with that spectrum's dispersion.", "check_against_measurements": {"summary": "Against measurements on dense films and bulk glasses of oxides and oxynitrides, this method's mean error, and its root-mean-square error in a change, were: density 1% low and 5% (45 cases); Young's modulus 18% low and 21% (29 cases); index 1% high and 3% (34 cases); dielectric constant κ 3% low and 37% (76 cases); Tauc gap 13% low and 23% (31 cases, and 1 with no value). Over amorphous materials of all sorts, they were 1% high and 2% for 50 bond lengths, and 1% high and 13% for 53 coordination numbers. No formation energy or thermal conductivity was compared.", "properties": {"density": {"bar": "met", "least_change_taken_as_resolved": "12%"}, "Young's modulus": {"bar": "missed, with an error in a change of 21% (23% among films), against a bar of 11% and 64% for predicting no change", "least_change_taken_as_resolved": "26%"}, "refractive index": {"bar": "missed, with an error in a change of 4.1% among films, against a bar of 3.5% and 19% for predicting no change", "least_change_taken_as_resolved": "7%"}, "dielectric constant κ": {"bar": "missed, with an error in a change of 37% (45% among films), against a bar of 15% and 90% for predicting no change", "least_change_taken_as_resolved": "57%"}, "Tauc gap": {"bar": "missed, with an error in a change of 23%, against a bar of 9% and 39% for predicting no change", "least_change_taken_as_resolved": "26%"}, "mean bond length": {"bar": "missed, with an error in a change of 2.7% among films, against a bar of 2% and 22% for predicting no change", "least_change_taken_as_resolved": "4%"}, "mean coordination number": {"bar": "missed, with an error in a change of 13% (15% among films), against a bar of 10% and 69% for predicting no change", "least_change_taken_as_resolved": "17%"}}}, "atoms_in_the_cell": {"Al": 3, "Hf": 9, "O": 70, "Ta": 19}, "density_g_per_cm3": 7.754, "youngs_modulus_gpa": 93.133, "mean_coordination": 5.71, "mean_bond_length_angstrom": 1.996, "formation_energy_ev_per_atom": -3.2, "static_dielectric_constant": 14.358, "refractive_index": 2.039, "tauc_gap_ev": 4.873, "bulk_modulus_gpa": 68.235, "shear_modulus_gpa": 36.594, "electronic_dielectric_constant": 4.012, "hse06_gap_between_levels_at_gamma_ev": 4.552, "failures": [], "structure_from_the_learned_potential": {"cubic_cell_side_angstrom": 11.334, "positions_angstrom": {"Al": [[3.329, 5.04, 7.887], [9.183, 1.778, 5.717], [6.635, 8.01, 11.092]], "Hf": [[0.022, 2.251, 8.218], [2.078, 9.903, 5.257], [4.452, 0.585, 4.181], [9.803, 5.653, 8.109], [3.754, 3.942, 4.659], [0.884, 1.523, 3.915], [1.989, 8.731, 0.469], [10.811, 6.737, 2.921], [10.475, 4.471, 5.126]], "O": [[6.452, 1.298, 3.68], [1.27, 8.701, 9.811], [2.095, 2.897, 4.65], [3.316, 5.301, 3.199], [1.41, 4.538, 1.133], [3.552, 7.973, 1.712], [10.917, 4.16, 7.244], [4.789, 1.997, 0.556], [9.567, 6.237, 6.036], [8.595, 7.452, 8.226], [5.669, 9.135, 0.682], [8.577, 3.594, 5.588], [1.942, 1.893, 0.197], [5.524, 8.059, 3.774], [1.255, 7.175, 2.027], [10.917, 2.569, 10.202], [0.09, 1.971, 2.117], [4.314, 5.386, 0.609], [0.473, 8.466, 5.572], [1.774, 1.782, 7.479], [2.25, 6.807, 11.028], [0.151, 6.948, 7.567], [9.876, 8.046, 4.031], [5.023, 0.746, 8.268], [7.531, 5.357, 7.436], [6.5, 6.348, 10.232], [4.63, 2.158, 5.664], [9.827, 3.6, 0.775], [8.975, 0.582, 4.406], [8.191, 8.825, 10.928], [6.911, 9.961, 3.273], [6.449, 3.062, 8.257], [1.717, 9.953, 7.29], [7.12, 3.822, 11.144], [8.249, 9.036, 5.702], [2.577, 6.92, 7.903], [10.717, 2.482, 4.906], [10.111, 9.43, 7.551], [3.832, 3.341, 7.811], [7.664, 1.498, 1.543], [9.903, 7.556, 1.307], [6.54, 8.538, 9.217], [7.98, 1.479, 9.834], [9.15, 10.546, 1.753], [5.605, 10.609, 5.467], [0.391, 0.318, 9.09], [0.617, 5.919, 4.76], [4.898, 11.296, 2.125], [6.012, 7.83, 6.634], [3.558, 10.002, 3.732], [2.901, 7.981, 5.337], [10.023, 5.02, 3.278], [10.857, 6.074, 9.81], [9.92, 1.433, 7.264], [6.348, 4.164, 2.19], [7.413, 1.647, 6.484], [3.089, 0.291, 5.722], [0.666, 11.005, 4.453], [5.645, 4.486, 5.451], [2.56, 0.907, 2.734], [2.859, 5.194, 6.121], [10.114, 9.704, 10.018], [1.97, 4.818, 9.083], [7.687, 10.716, 8.22], [0.337, 9.651, 0.966], [9.018, 4.148, 9.217], [4.428, 2.58, 3.185], [4.886, 5.818, 8.217], [3.007, 10.458, 0.312], [6.859, 6.876, 1.268]], "Ta": [[6.182, 5.327, 0.617], [6.887, 1.17, 8.262], [8.49, 9.213, 8.975], [1.723, 6.848, 6.116], [2.712, 5.925, 1.584], [6.911, 3.755, 6.539], [4.89, 9.236, 2.381], [6.42, 9.006, 5.179], [7.947, 0.167, 2.961], [0.367, 3.009, 0.635], [3.624, 1.627, 7.205], [0.405, 9.942, 8.573], [9.939, 8.103, 5.906], [1.289, 6.531, 9.358], [9.867, 9.266, 0.636], [6.406, 6.797, 8.21], [3.287, 0.834, 1.027], [8.75, 3.062, 10.633], [5.966, 2.348, 2.024]]}}, "structure_relaxed_by_dft": {"cubic_cell_side_angstrom": 11.018, "positions_angstrom": {"Al": [[3.232, 4.558, 7.985], [8.814, 1.497, 5.64], [6.358, 8.163, 10.647]], "Hf": [[10.825, 2.051, 8.206], [2.088, 9.51, 4.892], [4.359, 0.616, 3.839], [9.455, 5.317, 7.945], [3.53, 3.823, 4.506], [0.911, 1.231, 3.835], [2.623, 8.889, 10.907], [10.596, 6.299, 2.787], [10.576, 3.983, 5.059]], "O": [[6.367, 1.354, 3.312], [1.664, 8.48, 9.149], [1.597, 3.163, 4.342], [3.399, 5.306, 3.197], [0.962, 4.906, 1.518], [3.43, 7.904, 1.598], [10.687, 3.896, 7.187], [4.87, 2.188, 0.391], [9.398, 5.872, 5.892], [8.386, 7.182, 7.982], [4.856, 9.051, 0.046], [8.456, 3.342, 5.462], [1.945, 2.533, 0.316], [5.461, 7.843, 3.694], [1.362, 7.197, 2.752], [10.393, 2.214, 10.281], [10.943, 1.981, 2.178], [4.208, 5.418, 0.646], [0.645, 8.35, 5.924], [1.381, 1.721, 7.049], [2.013, 6.806, 10.917], [0.176, 6.652, 7.511], [9.875, 7.752, 3.966], [4.736, 0.435, 7.965], [7.316, 5.114, 7.25], [6.612, 6.317, 10.131], [4.271, 2.057, 5.508], [9.415, 3.93, 0.742], [8.614, 0.278, 4.327], [7.973, 8.969, 10.635], [6.809, 9.737, 2.597], [6.129, 2.904, 7.953], [2.161, 10.157, 6.963], [6.772, 3.825, 0.098], [7.868, 8.444, 5.505], [2.631, 6.474, 7.914], [10.437, 1.94, 4.974], [9.779, 9.237, 7.196], [3.502, 2.802, 7.918], [7.749, 1.748, 1.359], [9.766, 7.324, 1.231], [6.349, 8.332, 8.851], [7.442, 1.309, 9.712], [9.328, 10.441, 1.552], [5.354, 10.317, 5.231], [0.371, 0.094, 8.741], [0.732, 5.718, 4.823], [4.731, 10.986, 1.785], [5.493, 7.371, 6.62], [3.614, 9.663, 3.465], [3.011, 7.678, 5.289], [9.839, 4.601, 3.354], [10.431, 5.752, 9.694], [9.31, 1.311, 7.329], [6.264, 4.459, 2.412], [7.002, 1.478, 6.167], [2.616, 0.502, 5.013], [0.567, 10.305, 3.983], [5.483, 4.326, 5.162], [2.48, 0.885, 2.49], [2.862, 4.799, 6.192], [10.129, 8.974, 9.575], [1.838, 4.504, 9.167], [7.468, 10.363, 7.791], [0.805, 9.254, 0.689], [8.67, 3.739, 8.969], [4.298, 2.592, 2.896], [4.8, 5.311, 8.407], [2.827, 10.884, 10.676], [6.218, 7.403, 1.321]], "Ta": [[5.993, 5.556, 0.837], [6.522, 1.025, 8.03], [8.322, 8.964, 8.665], [1.84, 6.547, 6.132], [2.539, 6.134, 1.782], [6.713, 3.519, 6.241], [4.96, 9.043, 2.125], [6.009, 8.578, 5.271], [7.927, 0.195, 2.649], [0.165, 3.192, 0.856], [3.207, 1.259, 6.955], [0.611, 9.525, 7.933], [9.666, 7.725, 5.777], [1.181, 6.243, 9.279], [9.982, 9.007, 0.511], [6.205, 6.43, 8.131], [3.244, 1.247, 0.811], [8.351, 2.839, 10.538], [6.005, 2.655, 1.85]]}}, "run_times": ["melt and quench on the learned potential PET-MAD-S 1.6 (with VASP's single points, to correct its pressure), 6 runs (100 to 101 atoms): 3,345 to 10,514 s each on 4 vCPUs (AMD EPYC, Intel Xeon).", "r²SCAN+rVV10 relaxation in VASP, 6 runs (100 to 101 atoms): 469 to 3,301 s each on 16 vCPUs (AMD EPYC, Intel Xeon).", "r²SCAN response to a field in VASP, 4 runs (100 to 101 atoms): 1,968 to 2,494 s each on 16 vCPUs (AMD EPYC).", "r²SCAN+rVV10 force constants in VASP, 4 runs (100 to 101 atoms): 452 to 869 s each on 16 vCPUs (AMD EPYC, Intel Xeon).", "r²SCAN+rVV10 elastic constants in VASP, 6 runs (100 to 101 atoms): 797 to 1,522 s each on 16 vCPUs (AMD EPYC, Intel Xeon).", "HSE06 levels in VASP, 4 runs (100 to 101 atoms): 258 to 340 s each on 16 vCPUs (AMD EPYC, Intel Xeon).", "r²SCAN optical spectrum in VASP, 4 runs (100 to 101 atoms): 563 to 813 s each on 16 vCPUs (AMD EPYC, Intel Xeon)."]}